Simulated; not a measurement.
{"formula": "CaLaY2", "space_group": "P4mm", "property": "magnetic ground state among collinear orders", "method": {"name": "r²SCAN", "program": "dft", "known_error": "On metals with no moment on V to Ni or in an f shell in our tests, it told rightly whether a magnet has a net moment or is an antiferromagnet in 4 of 7, gave moments to 7 of 18 that have no magnetic order, and made weak magnets' moments several times too large. Its competing phases and elements may have used any of our builds. Put on one zero, their energies agreed within 0.13 meV per atom in nine of ten, but about one magnetic run in fifty ended in another state."}, "notes": ["The moments are spins alone, and a site's is that within a sphere whose radius is about 0.4 of its atom's shortest bond.", "A label such as Y2 counts that element's sites, in the structure's order.", "r²SCAN can give a metal moments that are too large, or that the real one lacks, and can choose the wrong order."], "caution": "Some of these results are doubtful; see the notes after them.", "values": {"magnetic_order": "antiferromagnetic", "kind_of_order_is_decided_in_this_method": true, "net_moment_μB_per_formula_unit": 0.0, "list_of_orders": [{"order": "the ground state's order", "energy_meV_per_magnetic_atom": -0.9}, {"order": "spins opposed in none of the La–La pairs at 3.73 Å and all of the La–Y2 pairs at 4.87 Å (0.4 μB on La)", "energy_meV_per_magnetic_atom": 0}, {"order": "spins opposed in half of the La–La pairs at 3.73 Å and none of the La–Y2 pairs at 4.87 Å (0.1 μB on Y)", "energy_meV_per_magnetic_atom": 64}]}, "structure": {"cell": {"a": 3.751, "c": 10.506}, "sites": [["Ca", "1a", 0, 0, 0], ["La", "1b", 0.5, 0.5, 0.2726], ["Y", "1a", 0, 0, 0.5105], ["Y", "1b", 0.5, 0.5, 0.7328]], "relaxed_in": "r²SCAN", "starting_structure": "a calculated one from the Alexandria database"}, "ground_state": {"method": "r²SCAN", "program": "dft", "energy_above_hull_meV_per_atom": 58}, "notes_on_the_results": {"notes": ["By their coarse meshes of k-points, the list's energies can be several meV off.", "Spins are parallel out to 8.39 Å, and opposed in all of the Y2–Y2 pairs at 10.51 Å and in none at 10.61 Å. The spins form alternating (001) layers, 10.5 Å apart.", "This is the lowest state found from 16 collinear starts. The list's distances and energies, per magnetic atom, are from rougher runs with fewer k-points, on the structure relaxed from parallel spins. With the two compared states relaxed and with the full k-points, this state lies 27 meV per magnetic atom below the state that parallel spins led to. Some spins of a parallel start turned over by themselves, so there is no relaxed parallel state to compare with. The list leaves out the state without moments, which lies at +129. The atoms that count as magnetic here are half of the Y.", "This order ends lower than in the list, after a relaxation that strains the crystal by up to 2.4% and shifts atoms by up to 0.07 Å."]}}